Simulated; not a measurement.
{"formula": "FeCo6Ga5", "space_group": "Cmmm", "property": "shifts of the vibrations at Γ with pressure", "method": {"name": "harmonic modes at Γ, from force constants by displacements in r²SCAN, in cells with 2% less and more volume, with the shape and atoms relaxed, in the same magnetic order", "program": "The DFT code, with our own scripts for the modes and their slopes", "known_error": "In our only test on a metal, Sb, the slope was nearly twice the measured one, while in 14 insulators without moments, half of 62 measured slopes, all under 10 cm⁻¹ per GPa, were met within 0.4."}, "notes": ["A Grüneisen parameter is −d ln ν/d ln V, and a slope is that times the frequency over the bulk modulus, both at zero pressure and 0 K.", "In our tests, two codes' Grüneisen parameters differed by up to 0.15 for lines above 170 cm⁻¹, and mostly by up to 0.4 for those from 90 to 150, and none under 90 was compared. For a line near 90 cm⁻¹ that pressure softens fast, they were −5.9 and −4.4.", "In our tests on 20 non-magnetic metals in r²SCAN, 1.5 times the k-points along each axis changed the highest line's Grüneisen parameter by 3% or less in 18, and by 10 and 14% in the other two.", "The k-points can move a metal's low modes far: in our tests a denser mesh raised one by half in one metal, and made a large imaginary one real in another.", "The remaining notes are on the crystal's structure and ground state.", "r²SCAN puts the magnetic metals Cr, Fe and Co too low in energy beside many of their compounds, so one that has been made can seem unstable, most of all where that element is among its competing phases.", "r²SCAN can give a metal moments that are too large, or that the real one lacks, and can choose the wrong order."], "caution": "Some of these results are doubtful; see the notes after them.", "values": {"highest_mode_slope_cm-1_per_GPa": 3.3, "highest_mode_gruneisen_parameter": 2.12, "least_gruneisen_parameter_of_modes_from_50_cm-1": 1.4, "modes": [{"frequency_cm-1": 105, "symmetry": "B1g", "allowed_in": "Raman", "gruneisen_parameter": 1.5, "slope_cm-1_per_GPa": 0.9, "kinetic_energy_and_motion": "Ga 55%, Co 45%"}, {"frequency_cm-1": 107, "symmetry": "B3u", "allowed_in": "infrared", "gruneisen_parameter": 1.4, "slope_cm-1_per_GPa": 0.8, "kinetic_energy_and_motion": "Co 48%, Ga 43%"}, {"frequency_cm-1": 150, "symmetry": "B3g", "allowed_in": "Raman", "gruneisen_parameter": 2.2, "slope_cm-1_per_GPa": 1.9, "kinetic_energy_and_motion": "Ga 65%, Co 35%"}, {"frequency_cm-1": 156, "symmetry": "B1u", "allowed_in": "infrared", "gruneisen_parameter": 1.9, "slope_cm-1_per_GPa": 1.6, "kinetic_energy_and_motion": "Ga 62%, Co 34%"}, {"frequency_cm-1": 164, "symmetry": "B2u", "allowed_in": "infrared", "gruneisen_parameter": 2.0, "slope_cm-1_per_GPa": 1.8, "kinetic_energy_and_motion": "Ga 67%, Co 31%"}, {"frequency_cm-1": 166, "symmetry": "Ag", "allowed_in": "Raman", "gruneisen_parameter": 1.7, "slope_cm-1_per_GPa": 1.6, "kinetic_energy_and_motion": "Ga 70%, Co 30%"}, {"frequency_cm-1": 169, "symmetry": "B2u", "allowed_in": "infrared", "gruneisen_parameter": 1.8, "slope_cm-1_per_GPa": 1.7, "kinetic_energy_and_motion": "Ga 68%, Co 28%"}, {"frequency_cm-1": 174, "symmetry": "Ag", "allowed_in": "Raman", "gruneisen_parameter": 1.67, "slope_cm-1_per_GPa": 1.6, "kinetic_energy_and_motion": "Ga 53%, Co 47%"}, {"frequency_cm-1": 179, "symmetry": "B3g", "allowed_in": "Raman", "gruneisen_parameter": 1.71, "slope_cm-1_per_GPa": 1.7, "kinetic_energy_and_motion": "Ga 51%, Co 49%"}, {"frequency_cm-1": 180, "symmetry": "B1u", "allowed_in": "infrared", "gruneisen_parameter": 1.92, "slope_cm-1_per_GPa": 1.9, "kinetic_energy_and_motion": "Co 74%"}, {"frequency_cm-1": 181, "symmetry": "B3u", "allowed_in": "infrared", "gruneisen_parameter": 1.83, "slope_cm-1_per_GPa": 1.8, "kinetic_energy_and_motion": "Ga 92%"}, {"frequency_cm-1": 184, "symmetry": "B2g", "allowed_in": "Raman", "gruneisen_parameter": 2.27, "slope_cm-1_per_GPa": 2.3, "kinetic_energy_and_motion": "Co 100%"}, {"frequency_cm-1": 187, "symmetry": "B3g", "allowed_in": "Raman", "gruneisen_parameter": 2.04, "slope_cm-1_per_GPa": 2.1, "kinetic_energy_and_motion": "Co 82%, Ga 18%"}, {"frequency_cm-1": 197, "symmetry": "B2u", "allowed_in": "infrared", "gruneisen_parameter": 1.67, "slope_cm-1_per_GPa": 1.8, "kinetic_energy_and_motion": "Co 35%, Ga 33%, Fe 32%"}, {"frequency_cm-1": 198, "symmetry": "B1u", "allowed_in": "infrared", "gruneisen_parameter": 1.99, "slope_cm-1_per_GPa": 2.2, "kinetic_energy_and_motion": "Co 53%, Ga 31%, Fe 16%"}, {"frequency_cm-1": 202, "symmetry": "B3g", "allowed_in": "Raman", "gruneisen_parameter": 2.07, "slope_cm-1_per_GPa": 2.3, "kinetic_energy_and_motion": "Co 83%, Ga 17%"}, {"frequency_cm-1": 205, "symmetry": "Au", "allowed_in": "neither Raman nor infrared", "gruneisen_parameter": 2.46, "slope_cm-1_per_GPa": 2.8, "kinetic_energy_and_motion": "Co 100%"}, {"frequency_cm-1": 205, "symmetry": "B1g", "allowed_in": "Raman", "gruneisen_parameter": 1.83, "slope_cm-1_per_GPa": 2.1, "kinetic_energy_and_motion": "Ga 100%"}, {"frequency_cm-1": 213, "symmetry": "B2g", "allowed_in": "Raman", "gruneisen_parameter": 2.08, "slope_cm-1_per_GPa": 2.5, "kinetic_energy_and_motion": "Co 100%"}, {"frequency_cm-1": 216, "symmetry": "B3u", "allowed_in": "infrared", "gruneisen_parameter": 1.83, "slope_cm-1_per_GPa": 2.2, "kinetic_energy_and_motion": "Ga 50%, Fe 49%"}, {"frequency_cm-1": 238, "symmetry": "B1u", "allowed_in": "infrared", "gruneisen_parameter": 2.08, "slope_cm-1_per_GPa": 2.7, "kinetic_energy_and_motion": "Ga 58%, Co 41%"}, {"frequency_cm-1": 243, "symmetry": "Ag", "allowed_in": "Raman", "gruneisen_parameter": 2.17, "slope_cm-1_per_GPa": 2.9, "kinetic_energy_and_motion": "Co 78%, Ga 22%"}, {"frequency_cm-1": 251, "symmetry": "B2u", "allowed_in": "infrared", "gruneisen_parameter": 2.11, "slope_cm-1_per_GPa": 2.9, "kinetic_energy_and_motion": "Co 58%, Ga 41%"}, {"frequency_cm-1": 253, "symmetry": "B3u", "allowed_in": "infrared", "gruneisen_parameter": 2.05, "slope_cm-1_per_GPa": 2.9, "kinetic_energy_and_motion": "Co 53%, Ga 35%"}, {"frequency_cm-1": 253, "symmetry": "Ag", "allowed_in": "Raman", "gruneisen_parameter": 2.02, "slope_cm-1_per_GPa": 2.8, "kinetic_energy_and_motion": "Co 74%, Ga 26%"}, {"frequency_cm-1": 253, "symmetry": "B1u", "allowed_in": "infrared", "gruneisen_parameter": 2.09, "slope_cm-1_per_GPa": 2.9, "kinetic_energy_and_motion": "Ga 63%, Co 36%"}, {"frequency_cm-1": 259, "symmetry": "B2u", "allowed_in": "infrared", "gruneisen_parameter": 2.22, "slope_cm-1_per_GPa": 3.2, "kinetic_energy_and_motion": "Fe 48%, Co 46%"}, {"frequency_cm-1": 262, "symmetry": "B2u", "allowed_in": "infrared", "gruneisen_parameter": 1.99, "slope_cm-1_per_GPa": 2.9, "kinetic_energy_and_motion": "Co 54%, Ga 40%"}, {"frequency_cm-1": 268, "symmetry": "Ag", "allowed_in": "Raman", "gruneisen_parameter": 2.06, "slope_cm-1_per_GPa": 3.0, "kinetic_energy_and_motion": "Co 71%, Ga 29%"}, {"frequency_cm-1": 268, "symmetry": "B3g", "allowed_in": "Raman", "gruneisen_parameter": 2.04, "slope_cm-1_per_GPa": 3.0, "kinetic_energy_and_motion": "Co 50%, Ga 50%"}, {"frequency_cm-1": 272, "symmetry": "B1u", "allowed_in": "infrared", "gruneisen_parameter": 1.79, "slope_cm-1_per_GPa": 2.7, "kinetic_energy_and_motion": "Fe 56%, Ga 29%"}, {"frequency_cm-1": 280, "symmetry": "B1g", "allowed_in": "Raman", "gruneisen_parameter": 2.12, "slope_cm-1_per_GPa": 3.3, "kinetic_energy_and_motion": "Co 55%, Ga 45%"}, {"frequency_cm-1": 281, "symmetry": "B3u", "allowed_in": "infrared", "gruneisen_parameter": 2.12, "slope_cm-1_per_GPa": 3.3, "kinetic_energy_and_motion": "Co 51%, Ga 34%, Fe 15%"}], "bulk_modulus_GPa": 181, "percent_change_of_axes_for_1_percent_of_volume": {"a": 0.34, "b": 0.35, "c": 0.3}}, "structure": {"cell": {"a": 4.075, "b": 12.253, "c": 5.594}, "sites": [["Fe", "2a", 0, 0, 0], ["Co", "4l", 0, 0.5, 0.2505], ["Co", "8n", 0, 0.1659, 0.2497], ["Ga", "2d", 0, 0, 0.5], ["Ga", "4i", 0, 0.3359, 0], ["Ga", "4j", 0, 0.3322, 0.5]], "relaxed_in": "r²SCAN", "starting_structure": "a calculated one from the Alexandria database"}, "ground_state": {"method": "r²SCAN", "program": "dft", "energy_above_hull_meV_per_atom": 20, "magnetic_order": "antiferromagnetic"}, "notes_on_the_results": {"notes": ["If it's really a metal, free electrons largely hide the infrared lines.", "A separate calculation of its harmonic spectrum, by frozen waves, found no imaginary mode at its own wavevectors."]}, "run_times": {"this_property": ["r²SCAN relaxation in a fixed cell, 6 runs (24 atoms, 288 k-points, spin-polarised): from 35 s (1 step) to 79 s (3 steps) on 16 vCPUs (AMD EPYC), summing to 6.3 min.", "r²SCAN finite-difference Γ-point phonons with their ground state, 3 runs (24 atoms, 288 k-points, spin-polarised): 3.2 to 3.5 h each on 16 vCPUs (Intel Xeon), summing to 10 h.", "Together these used 163 vCPU-hours."]}}